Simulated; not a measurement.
{"formula": "K3EuSi3O8(OH)2", "space_group": "Pnma", "property": "effective masses", "method": {"name": "r²SCAN without spin–orbit coupling or phonons, as the bare bands' conductivity masses, averaged over each edge's carriers at 300 K", "program": "The DFT code and BoltzTraP2 26.3.1"}, "notes": ["A carrier's mass is the harmonic mean over directions.", "The distance to the next band is the least at one k-point, among the states within 0.1 eV of the edge.", "A density-of-states mass is that of one band with both spins which would hold as many carriers.", "Spin–orbit coupling on its heavy atoms can change the masses markedly.", "The moments are held in their order, which a real crystal may have lost at 300 K. Another order, even of nearly the same energy, can halve or double a heavy mass.", "Values are capped at 50 mₑ. A heavier mass is only rough, and the interpolation's noise can make it far too light.", "Coordinates of k are in the reciprocal axes of the conventional cell.", "The remaining notes are on the crystal's structure and ground state.", "r²SCAN puts Eu's filled 4f levels too high, which narrows the gap of a compound of divalent Eu or closes it, and its volume can be 5% too small. It also binds trivalent Eu too weakly, by about 0.6 eV for each Eu atom beyond its usual error, in our test against measurement.", "Beside the open 4f shell of trivalent Ce, Eu or Yb, the gap in r²SCAN usually opens at the 4f levels, and was 4 to 8 times too narrow in our tests on five oxides.", "r²SCAN can choose the wrong magnetic order, or give one to a crystal that really has none."], "caution": "Some of these results are doubtful; see the notes after them.", "values": {"electron_mass_mₑ": 14, "electron_masses_by_direction_mₑ": {"along a": 6.6, "along c": 15, "along b": "over 50"}, "electron_density_of_states_mass_mₑ": 8.0, "effective_density_of_conduction_states_at_300_K_per_cm3": 5.7e+20, "conduction_bottom_at": "zone-boundary point k = (0, 0, 0.5)", "distance_to_the_next_conduction_band_of_its_spin_eV": 0.0, "distance_to_the_conduction_bottom_of_the_other_spin_eV": 3.78, "hole_mass_mₑ": 12, "hole_masses_by_direction_mₑ": {"along c": 7.4, "along a": 8.9, "along b": "over 50"}, "hole_density_of_states_mass_mₑ": 8.0, "effective_density_of_valence_states_at_300_K_per_cm3": 5.7e+20, "valence_top_at": "Γ", "distance_to_the_next_valence_band_of_its_spin_eV": 0.0, "distance_to_the_valence_top_of_the_other_spin_eV": 0.76}, "structure": {"cell": {"a": 13.238, "b": 13.584, "c": 5.932}, "sites": [["K", "4c", 0.1259, 0.25, 0.0723], ["K", "8d", 0.1368, 0.0184, 0.4165], ["Eu", "4c", 0.4574, 0.25, 0.9202], ["H", "8d", 0.0733, 0.0619, 0.8902], ["Si", "4c", 0.2486, 0.25, 0.5743], ["Si", "8d", 0.0982, 0.6006, 0.9155], ["O", "4c", 0.1283, 0.25, 0.5583], ["O", "4c", 0.2925, 0.25, 0.8253], ["O", "8d", 0.0317, 0.6274, 0.1357], ["O", "8d", 0.0411, 0.6246, 0.6835], ["O", "8d", 0.1324, 0.0178, 0.9185], ["O", "8d", 0.2102, 0.6536, 0.9295]], "relaxed_in": "r²SCAN", "starting_structure": "a calculated one from the Materials Project"}, "ground_state": {"method": "r²SCAN", "program": "dft", "energy_above_hull_meV_per_atom": 0, "magnetic_order": "ferromagnetic", "kind_of_order_is_decided_in_this_method": false}, "notes_on_the_results": {"notes": ["Electrons, whose edge lies at the zone-boundary point k = (0, 0, 0.5): 6.60 mₑ along a, 15.2 along c and over 1400 along b, with a harmonic mean of 13.8. Their density-of-states mass, that of one band with both spins which would hold as many carriers as all their valleys do, is 8.05 mₑ. Two bands of one spin meet at the edge, to within 5 meV. The other spin's edge lies about 3.78 eV higher.", "Holes, whose edge lies at Γ: 7.41 mₑ along c, 8.90 along a and over 570 along b, with a harmonic mean of 12.0. Their density-of-states mass, that of one band with both spins which would hold as many carriers as all their valleys do, is 8.02 mₑ. Two bands of one spin meet at the edge, to within 5 meV. The other spin's edge lies about 0.76 eV lower.", "The gap of these bands, 0.79 eV, is well under HSE06's, 4.09, so their edges may be other states than the real ones, or have other shapes.", "The remaining notes are on the crystal's structure and ground state.", "Its Eu has a moment of about 6 μB, which marks it as trivalent, or nearly so. The real trivalent ion has no moment in its ground state, since its orbital moment, which is left out here, cancels its spin. r²SCAN also puts its one empty majority-spin 4f level at or just above the Fermi level, which closes any real gap or makes it far too narrow.", "The magnetic order is undecided, since the lowest states are too close to rank with confidence."], "on_the_method": {"known_error": "We have no test on magnets or on bands as narrow as its electrons' and holes', whose masses depend strongly on the functional, and whose real carriers often hop as small polarons."}}, "run_times": {"this_property": ["r²SCAN single point with band energies, 8 runs (76 atoms, 40 k-points, spin-polarised): from 65 s (bands at 1 k-point) to 6.2 min (bands at 160 k-points) on 16 vCPUs (AMD EPYC), summing to 32 min.", "BoltzTraP2, band interpolation and Boltzmann transport (76 atoms, 16 bands, 150 irreducible k-points): 4 s on 4 vCPUs (AMD EPYC).", "Together these used 8.5 vCPU-hours."]}}